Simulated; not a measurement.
{"formula": "SrFeF4", "space_group": "C2/c", "property": "band gap", "method": {"name": "HSE06, without phonons or spin–orbit coupling", "program": "dft", "known_error": "In our tests on 44 magnetic insulators of 3d metals, HSE06 missed the measured gap, mostly an edge of absorption, by 0.7 eV on average, and was usually too wide."}, "notes": ["The least direct gap is taken within one spin.", "HSE06's band edges were sought on its k-mesh, at points where the ground state's bands lie at or near their edges, and where its own levels pointed to a narrower gap. So a place that symmetry doesn't fix is usually taken from those bands, and is only rough.", "Excitations within a partly filled d shell can absorb light far below this gap.", "Coordinates of k are in the reciprocal axes of the conventional cell.", "The remaining notes are on the crystal's structure and ground state.", "r²SCAN+U can choose the wrong magnetic order, or give one to a crystal that really has none.", "With a U, an order of the d orbitals can distort a crystal far more than it really does."], "caution": "The crystal's structure or ground state is in some doubt; see the notes after the results.", "structure": {"cell": {"a": 7.277, "b": 11.537, "c": 5.376, "beta": 130.06}, "sites": [["Sr", "4e", 0, 0.1337, 0.25], ["Fe", "4e", 0, 0.5908, 0.25], ["F", "8f", 0.1381, 0.2926, 0.6337], ["F", "8f", 0.235, 0.472, 0.2185]], "relaxed_in": "r²SCAN+U (U = 2.5 eV on Fe)", "starting_structure": "a calculated one from the Alexandria database"}, "values": {"band_gap_eV": 3.84, "gap_type": "between opposite spins", "valence_top_at": "near k = (0.52, 0, 0.07)", "conduction_bottom_at": "Γ", "least_direct_gap_eV": 3.92, "least_direct_gap_at": "Γ", "sizes_of_the_largest_moments_within_atomic_spheres_μB": {"Fe": 3.45}}, "ground_state": {"method": "r²SCAN+U", "program": "dft", "energy_above_hull_meV_per_atom": 30, "band_gap_eV": 3.14, "magnetic_order": "ferromagnetic", "kind_of_order_is_decided_in_this_method": false}, "notes_on_the_results": {"notes": ["The valence top is in the minority spin, and the conduction bottom in the other.", "The remaining notes are on the crystal's structure and ground state.", "The crystal's relaxation began in space group I4_1/a with 12 atoms in the primitive cell, and didn't keep that symmetry.", "The magnetic order is undecided, since the lowest states are too close to rank with confidence.", "The gap depends on the order: in r²SCAN+U and on the same k-points, another state, with opposed spins and no net moment, has a gap that is 0.07 eV wider."]}, "run_times": {"this_property": ["HSE06 single point with band energies (12 atoms, 36 k-points, bands at 5 k-points, spin-polarised): 31 s on 16 vCPUs (AMD EPYC)."]}}